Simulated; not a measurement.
{"material": "amorphous SiO₂/largely crystalline HfO₂ with an oxide layer of 50% C and 50% Y", "family": "dipole layers between amorphous silica and largely crystalline hafnia", "design": {"dopant": "Y", "codopant": "C", "share": 50}, "added_cations_1e14_per_cm2": {"C": 3.63, "Y": 3.63}, "method": "Learned potentials made this structure. NEP89 quenched the two films, and PET-MAD relaxed them, and then, with every mass set to 25 u, melted the middle of the stack at 5000 K, held it at 3200 K for 4.5 ps, cooled it to 1400 K in 9 ps and then to 100 K, and relaxed it. r²SCAN at 500 eV (PAW, Γ point, dipole correction) then relaxed it for up to 12 steps, towards 0.12 eV/Å. Atoms tagged 0 stayed where the potentials put them, and those tagged 2 moved as one body. The undoped stacks' and crystalline oxides' values were calculated beforehand in the DFT code, with the same PAW files. A threshold shift is the vacuum step of a blank, which is the same stack with a layer of HfO₂, less this stack's. In trials with C alone, no chain of bonds joined the silica to the hafnia in 12 of 16 cells. The shift of such a cell is that of two separate faces with the oxide between them, and not of a bonded gate stack. About half of the carbon was free CO₂.", "check_against_measurements": "This method missed its check: for six elements, differences between mean shifts were 0.32 V off, where 0.25 was allowed and predicting no change gives 0.44. That supports a large change's direction, and not its size. The other quantities are unchecked. No measured shift was compared for C. Measured with Y alone, in other stacks: −0.14 V for 0.1 nm of its oxide, and −0.22 V for 0.7 nm (Zheng et al., IEEE Transactions on Electron Devices, 2022).", "limits": "There is no silicon channel, gate metal or fixed charge, and the layer was put at the interface by hand. The potentials have no explicit long-range electrostatics. PET-MAD's energies favour large dipoles more than r²SCAN's do, so it probably exaggerates differences between layers. The slab's free faces can set its gap. The melt's height is fixed by an assumed volume for each oxide, which the added thickness mostly repeats.", "note": "This is one small glass. Its step scatters from glass to glass by 0.6 to 1.2 V, depending on the layer, so only the mean of many is a prediction. A state's shares are as the DFT code divides it among the atoms, and another division would give other shares.", "zero_of_the_shifts": "The blank only adds HfO₂ to HfO₂, which should shift nothing, yet its vacuum step lies 0.26 ± 0.05 V from that of the stack with no layer, for an unknown cause. So the zero of these shifts is unsure by about that much, and those from the blank were mostly more negative than the measured ones.", "threshold_shift_of_all_cells_V": {"mean": -0.481, "standard_error": 0.088, "cells": 124, "mean_from_the_stack_with_no_layer": -0.215}, "r2SCAN": {"vacuum_step_hafnia_less_silica_eV": -0.807, "slab_gap_eV": 4.472, "highest_filled_state_shares": {"Si": 0.0, "O": 0.95, "Hf": 0.04, "C": 0.0, "Y": 0.0}, "lowest_empty_state_shares": {"Si": 0.01, "O": 0.47, "Hf": 0.41, "C": 0.03, "Y": 0.08}, "threshold_shift_V": -1.034, "largest_force_left_eV_per_angstrom": 0.114, "dopants": {"C": {"effective_coordination_number": 2.47, "oxygen_bond_angstrom": 1.221, "share_of_its_oxygens_on_Si": 0.2, "share_of_its_oxygens_on_Hf": 0.3}, "Y": {"effective_coordination_number": 5.71, "oxygen_bond_angstrom": 2.241, "share_of_its_oxygens_on_Si": 0.17, "share_of_its_oxygens_on_Hf": 0.83}}, "Si_O_Si_bridges": 45, "oxygens_on_one_Si": 6, "O_O_bonds": 0}, "structure_from_the_learned_potentials": {"cell_angstrom": [10.5, 10.5, 30.0], "elements": "Si O O O O Si Si O O O Si O Si O O Si Si O Si Si O O O O O O O Si O O Si O O O O O O O Si O Si Si O O Si O Si O O O O Si O O O O Si O O O Si O O Si O O Si O O Si Si Si O O O O Hf O O Hf Hf O O O O O Hf O O O O O Hf O O O Hf O O O O O O Hf O O Hf Hf Hf O O O O O Hf O O Hf Hf Hf O O Hf O O Hf O O O O Hf Hf O O Hf O Hf O Hf Hf O Hf Hf O O O O O O C C Y O C O Y O O O O Y O O C Y O", "tags": "1111101001001000110101010100110100111100100110101001001000011110010110111121112112111211121211222122111121221212211111122222212121221122221222221111111111111111111111", "positions_angstrom": [[5.991, 3.473, 11.976], [6.896, 9.238, 12.059], [10.495, 1.264, 12.633], [8.287, 0.447, 10.536], [5.486, 5.015, 11.7], [1.683, 9.349, 6.027], [9.24, 6.756, 9.769], [3.358, 4.165, 8.622], [4.925, 0.256, 5.784], [8.644, 8.109, 10.468], [9.61, 0.079, 6.211], [5.833, 0.377, 8.251], [3.887, 1.336, 11.413], [0.012, 7.313, 8.903], [5.95, 8.423, 5.455], [5.747, 9.278, 8.521], [8.193, 2.058, 10.123], [4.744, 6.449, 15.027], [7.364, 8.308, 6.299], [7.147, 2.229, 14.36], [2.105, 6.207, 7.87], [9.644, 5.561, 10.845], [8.967, 1.576, 6.033], [6.776, 3.493, 13.394], [4.511, 8.769, 7.576], [5.538, 8.681, 9.95], [7.072, 8.589, 7.882], [4.584, 9.181, 5.982], [9.451, 3.03, 10.455], [2.461, 1.074, 12.101], [1.116, 0.447, 8.332], [4.689, 2.527, 12.142], [8.209, 4.13, 6.723], [3.106, 8.949, 5.304], [9.315, 9.55, 12.587], [2.51, 6.543, 15.16], [7.98, 1.22, 13.39], [4.63, 10.416, 11.629], [8.014, 2.541, 6.955], [8.266, 6.064, 8.624], [8.32, 9.468, 11.32], [0.682, 6.831, 7.498], [0.907, 7.991, 6.42], [1.152, 3.135, 11.345], [5.418, 9.03, 11.506], [1.533, 2.036, 8.317], [0.099, 4.187, 10.609], [8.243, 2.182, 8.527], [1.216, 4.932, 9.717], [2.145, 10.183, 7.339], [6.48, 2.259, 6.547], [1.047, 1.486, 11.428], [10.131, 0.107, 7.768], [10.202, 5.732, 6.842], [5.886, 1.546, 15.102], [7.892, 6.78, 6.13], [8.597, 5.654, 7.074], [3.987, 2.076, 7.357], [8.492, 9.428, 5.891], [7.847, 10.174, 17.01], [9.255, 9.767, 16.267], [3.461, 6.128, 10.468], [6.896, 2.801, 10.793], [5.31, 1.259, 6.988], [0.48, 10.253, 5.333], [3.633, 1.798, 9.878], [3.064, 2.584, 8.555], [0.877, 0.508, 10.057], [4.782, 7.684, 12.139], [2.675, 5.5, 9.19], [4.338, 6.151, 11.865], [9.393, 0.427, 13.443], [9.006, 8.216, 18.964], [5.548, 0.098, 18.839], [2.033, 9.292, 22.883], [7.195, 7.978, 20.653], [7.368, 9.414, 19.226], [2.27, 7.938, 18.481], [9.032, 9.292, 22.881], [5.604, 6.342, 17.16], [2.06, 6.79, 20.616], [3.784, 8.966, 24.695], [3.783, 7.98, 20.692], [5.633, 2.712, 18.746], [3.757, 5.438, 17.243], [2.029, 1.32, 22.681], [2.008, 6.304, 17.208], [0.285, 5.438, 21.034], [3.767, 5.452, 21.053], [5.532, 4.04, 22.881], [3.812, 2.55, 20.754], [9.033, 4.044, 22.884], [5.526, 6.813, 20.622], [9.021, 0.216, 19.203], [3.782, 1.273, 24.635], [0.282, 6.525, 24.646], [3.784, 10.405, 23.165], [3.446, 5.881, 13.259], [7.283, 6.524, 24.641], [2.034, 4.044, 22.88], [5.469, 8.024, 18.551], [7.289, 2.602, 20.812], [3.898, 0.06, 20.948], [3.81, 9.366, 19.265], [0.285, 3.714, 24.694], [7.057, 7.528, 16.173], [5.532, 7.82, 24.271], [0.282, 10.407, 23.166], [0.277, 4.149, 19.314], [7.281, 3.714, 24.696], [8.078, 2.674, 15.644], [0.282, 8.968, 24.694], [9.03, 1.32, 22.684], [9.124, 5.514, 19.044], [5.545, 1.489, 20.516], [5.514, 5.543, 19.107], [1.942, 5.471, 19.126], [9.046, 1.623, 20.597], [9.051, 6.842, 20.524], [9.032, 7.82, 24.272], [9.034, 6.571, 22.687], [3.784, 6.524, 24.643], [5.532, 2.568, 24.271], [5.53, 1.319, 22.685], [0.282, 1.274, 24.638], [2.015, 1.538, 20.513], [7.281, 8.965, 24.696], [0.309, 0.193, 20.991], [5.53, 6.567, 22.688], [7.187, 0.078, 20.956], [9.033, 2.569, 24.27], [2.032, 7.821, 24.275], [2.104, 0.003, 19.096], [7.29, 5.528, 21.081], [0.283, 5.159, 23.172], [5.534, 9.29, 22.879], [3.784, 5.158, 23.17], [7.283, 1.273, 24.642], [0.213, 9.494, 19.198], [7.283, 5.156, 23.169], [2.031, 6.571, 22.69], [2.033, 2.569, 24.267], [7.284, 10.407, 23.168], [3.782, 3.715, 24.695], [0.226, 2.73, 20.813], [9.112, 2.992, 18.676], [9.713, 0.191, 15.006], [2.64, 9.779, 14.634], [2.676, 1.25, 15.858], [1.912, 8.499, 10.845], [8.193, 7.304, 15.646], [7.287, 4.212, 19.336], [9.041, 8.286, 15.511], [3.598, 6.318, 14.525], [1.325, 8.187, 11.791], [6.573, 1.496, 17.07], [0.046, 9.605, 17.192], [0.512, 4.991, 17.122], [1.89, 2.872, 18.962], [6.941, 4.911, 17.135], [8.967, 4.45, 16.52], [2.523, 8.785, 9.9], [0.404, 7.967, 20.586], [2.649, 0.273, 15.231], [3.767, 4.065, 19.187], [8.58, 6.179, 15.232]]}, "structure_after_r2SCAN": {"cell_angstrom": [10.5, 10.5, 30.0], "elements": "Si O O O O Si Si O O O Si O Si O O Si Si O Si Si O O O O O O O Si O O Si O O O O O O O Si O Si Si O O Si O Si O O O O Si O O O O Si O O O Si O O Si O O Si O O Si Si Si O O O O Hf O O Hf Hf O O O O O Hf O O O O O Hf O O O Hf O O O O O O Hf O O Hf Hf Hf O O O O O Hf O O Hf Hf Hf O O Hf O O Hf O O O O Hf Hf O O Hf O Hf O Hf Hf O Hf Hf O O O O O O C C Y O C O Y O O O O Y O O C Y O", "tags": "1111101001001000110101010100110100111100100110101001001000011110010110111121112112111211121211222122111121221212211111122222212121221122221222221111111111111111111111", "positions_angstrom": [[6.012, 3.452, 11.928], [6.953, 9.204, 12.062], [10.555, 1.258, 12.62], [8.275, 0.404, 10.454], [5.601, 5.014, 11.617], [1.683, 9.349, 6.027], [9.245, 6.73, 9.761], [3.358, 4.165, 8.622], [4.925, 0.256, 5.784], [8.594, 8.064, 10.407], [9.61, 0.079, 6.211], [5.833, 0.377, 8.251], [3.919, 1.329, 11.394], [0.012, 7.313, 8.903], [5.95, 8.423, 5.455], [5.747, 9.278, 8.521], [8.201, 2.025, 10.11], [4.816, 6.225, 14.767], [7.364, 8.308, 6.299], [7.149, 2.016, 14.188], [2.105, 6.207, 7.87], [9.641, 5.528, 10.829], [8.967, 1.576, 6.033], [6.805, 3.374, 13.339], [4.511, 8.769, 7.576], [5.563, 8.7, 9.957], [7.072, 8.589, 7.882], [4.584, 9.181, 5.982], [9.456, 2.998, 10.471], [2.498, 1.032, 12.074], [1.116, 0.447, 8.332], [4.663, 2.576, 12.092], [8.209, 4.13, 6.723], [3.106, 8.949, 5.304], [9.446, 9.502, 12.393], [2.589, 6.371, 14.963], [8.037, 1.094, 13.188], [4.71, 10.439, 11.637], [8.014, 2.541, 6.955], [8.266, 6.064, 8.624], [8.333, 9.435, 11.239], [0.682, 6.831, 7.498], [0.907, 7.991, 6.42], [1.179, 3.106, 11.304], [5.466, 9.033, 11.518], [1.533, 2.036, 8.317], [0.106, 4.162, 10.609], [8.243, 2.182, 8.527], [1.24, 4.962, 9.773], [2.145, 10.183, 7.339], [6.48, 2.259, 6.547], [1.088, 1.46, 11.402], [10.131, 0.107, 7.768], [10.202, 5.732, 6.842], [5.885, 1.256, 14.821], [7.892, 6.78, 6.13], [8.597, 5.654, 7.074], [3.987, 2.076, 7.357], [8.492, 9.428, 5.891], [7.943, 9.7, 16.737], [9.348, 9.353, 15.962], [3.564, 6.16, 10.364], [6.887, 2.746, 10.752], [5.31, 1.259, 6.988], [0.48, 10.253, 5.333], [3.638, 1.77, 9.858], [3.064, 2.584, 8.555], [0.896, 0.483, 10.041], [4.827, 7.666, 12.115], [2.675, 5.5, 9.19], [4.434, 6.136, 11.751], [9.459, 0.328, 13.319], [9.154, 7.699, 18.624], [5.685, -0.394, 18.509], [2.187, 8.78, 22.531], [7.319, 7.464, 20.27], [7.536, 8.929, 18.884], [2.338, 7.46, 18.209], [9.185, 8.78, 22.529], [5.709, 5.915, 16.832], [2.2, 6.294, 20.289], [3.937, 8.454, 24.343], [3.92, 7.481, 20.352], [5.761, 2.229, 18.397], [3.872, 4.975, 16.885], [2.183, 0.808, 22.329], [2.111, 5.833, 16.933], [0.413, 4.923, 20.682], [3.914, 4.95, 20.704], [5.686, 3.529, 22.529], [3.966, 2.054, 20.402], [9.187, 3.532, 22.532], [5.655, 6.31, 20.288], [9.196, -0.305, 18.873], [3.936, 0.762, 24.283], [0.435, 6.014, 24.294], [3.938, 9.893, 22.813], [3.455, 5.758, 13.038], [7.436, 6.012, 24.289], [2.187, 3.532, 22.528], [5.55, 7.547, 18.176], [7.419, 2.1, 20.464], [4.034, -0.441, 20.603], [3.945, 8.873, 18.929], [0.439, 3.202, 24.342], [7.192, 7.107, 15.849], [5.686, 7.308, 23.919], [0.435, 9.895, 22.814], [0.432, 3.616, 19.004], [7.435, 3.203, 24.344], [8.086, 2.305, 15.497], [0.435, 8.456, 24.342], [9.184, 0.809, 22.332], [9.276, 5.004, 18.647], [5.689, 0.996, 20.184], [5.642, 5.06, 18.762], [2.086, 4.964, 18.808], [9.197, 1.128, 20.242], [9.186, 6.315, 20.163], [9.185, 7.309, 23.92], [9.187, 6.06, 22.335], [3.938, 6.012, 24.291], [5.686, 2.057, 23.919], [5.684, 0.808, 22.333], [0.436, 0.762, 24.286], [2.168, 1.03, 20.168], [7.434, 8.454, 24.344], [0.487, -0.324, 20.633], [5.684, 6.056, 22.336], [7.349, -0.421, 20.606], [9.186, 2.057, 23.918], [2.185, 7.31, 23.923], [2.261, -0.479, 18.718], [7.449, 5.018, 20.72], [0.436, 4.647, 22.82], [5.687, 8.779, 22.527], [3.937, 4.646, 22.818], [7.437, 0.761, 24.29], [0.385, 8.962, 18.859], [7.437, 4.644, 22.817], [2.185, 6.06, 22.338], [2.186, 2.057, 23.915], [7.437, 9.895, 22.816], [3.936, 3.203, 24.343], [0.4, 2.217, 20.507], [9.263, 2.46, 18.444], [9.761, -0.028, 14.852], [2.991, 9.786, 14.662], [2.639, 1.448, 15.438], [1.97, 8.426, 10.919], [8.318, 6.949, 15.288], [7.418, 3.709, 18.983], [9.049, 8.007, 15.019], [3.651, 6.138, 14.307], [1.4, 8.017, 11.839], [6.621, 0.984, 16.775], [0.14, 9.064, 16.844], [0.678, 4.485, 16.782], [2.038, 2.364, 18.622], [7.075, 4.528, 16.805], [9.105, 4.096, 16.237], [2.565, 8.808, 9.994], [0.529, 7.449, 20.263], [2.808, 0.372, 15.036], [3.909, 3.576, 18.833], [8.809, 5.837, 14.949]]}, "run_times": ["melt and quench of 2 cells with the learned potential PET-MAD, 64 runs (166 atoms): 2,106 to 6,745 s each on 4 vCPUs (AMD EPYC, Intel Xeon).", "r²SCAN relaxation, 125 runs (166 atoms): 161 to 999 s each on 16 vCPUs (AMD EPYC, Intel Xeon).", "HSE06 single point, 4 runs (166 atoms): 435 to 1,223 s each on 16 vCPUs (AMD EPYC, Intel Xeon)."]}